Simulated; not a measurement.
{"formula": "NbRuSb", "space_group": "F-43m", "property": "shifts of the vibrations at Γ with pressure", "method": {"name": "harmonic modes at Γ, from force constants by perturbation theory in r²SCAN, in cells with 2% less and more volume, with the shape and atoms relaxed", "program": "The DFT code, with our own scripts for the modes and their slopes", "known_error": "In our tests on 14 insulators without moments, half of 62 measured slopes, all under 10 cm⁻¹ per GPa, were met within 0.4, and nine in ten within 1.1."}, "notes": ["A Grüneisen parameter is −d ln ν/d ln V, and a slope is that times the frequency over the bulk modulus, both at zero pressure and 0 K.", "Polar modes are taken at their transverse frequencies.", "In our tests, two codes' Grüneisen parameters differed by up to 0.15 for lines above 170 cm⁻¹, and mostly by up to 0.4 for those from 90 to 150, and none under 90 was compared.", "The values leave out spin–orbit coupling."], "caution": "The crystal's structure or ground state is in some doubt; see the notes after the results.", "values": {"highest_mode_slope_cm-1_per_GPa": 2.5, "highest_mode_gruneisen_parameter": 2.0, "least_gruneisen_parameter_of_modes_from_50_cm-1": 2.0, "modes": [{"frequency_cm-1": 187, "symmetry": "T2", "allowed_in": "Raman and infrared", "gruneisen_parameter": 2.06, "slope_cm-1_per_GPa": 2.1, "kinetic_energy_and_motion": "Nb 58%, Sb 42%"}, {"frequency_cm-1": 229, "symmetry": "T2", "allowed_in": "Raman and infrared", "gruneisen_parameter": 2.0, "slope_cm-1_per_GPa": 2.5, "kinetic_energy_and_motion": "Ru 68%, Sb 20%; stretches Ru–Sb"}], "bulk_modulus_GPa": 182}, "structure": {"cell": {"a": 6.162}, "sites": [["Nb", "4a", 0, 0, 0], ["Ru", "4c", 0.25, 0.25, 0.25], ["Sb", "4b", 0.5, 0.5, 0.5]], "relaxed_in": "r²SCAN", "starting_structure": "a calculated one from the Materials Project"}, "ground_state": {"method": "r²SCAN", "program": "dft", "energy_above_hull_meV_per_atom": 0, "magnetic_order": "none"}, "notes_on_the_results": {"notes": ["A separate calculation of its harmonic spectrum, by frozen waves, found no imaginary mode at its own wavevectors.", "The remaining notes are on the crystal's structure and ground state.", "Without spin–orbit coupling, a narrow gap in r²SCAN of a compound of Sb, Te, Hg or Tl can be too wide as well as too narrow."]}, "run_times": {"this_property": ["r²SCAN relaxation in a fixed cell, 3 runs (3 atoms, 9×9×9 k-mesh, 1 step): 10 s each on 4 vCPUs (Intel Xeon), summing to 30 s.", "r²SCAN DFPT Γ-point phonons with their ground state, 3 runs (3 atoms, 6×6×6 k-mesh): 20 s each on 4 vCPUs (Intel Xeon), summing to 60 s.", "Together these used 6.0 vCPU-minutes."]}}